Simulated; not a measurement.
{"formula": "La2ScCrSe6", "space_group": "P2_1/c", "property": "relaxed structure and formation energy", "method": {"name": "r²SCAN", "program": "dft", "known_error": "On compounds other than oxides and halides in our tests, it missed measured formation enthalpies by 0.06 eV per atom and volumes by 1.6% on average. Its competing phases and elements may have used any of our builds. Put on one zero, their energies agreed within 0.13 meV per atom in nine of ten, but about one magnetic run in fifty ended in another state."}, "notes": ["A learned potential took the relaxation's first steps, and DFT finished it. No distortion of lower symmetry was looked for, except any that an order of spins or orbitals brings, so the crystal may be unstable against one.", "The hull is built from a list of measured and predicted phases of these elements, in the same method. Most of those were relaxed by a learned potential and then loosely by DFT, which in a few left the potential's cell as it was.", "In our tests the cohesive energies of 22 transition metals missed by 0.4 eV per atom on average, and a compound carries its elements' errors in proportion.", "A label such as Se1 counts that element's sites, in the structure's order.", "Our list of phases has no other structure of this formula, so none was compared.", "r²SCAN can choose the wrong magnetic order, or give one to a crystal that really has none."], "caution": "Some of these results are doubtful; see the notes after them.", "values": {"formation_energy_eV_per_atom": -1.87, "energy_above_hull_meV_per_atom": 21, "cohesive_energy_eV_per_atom": 4.92, "band_gap_eV": 0.76, "gap_is_direct": true, "least_direct_gap_eV": 0.76, "density_g_per_cm3": 5.7, "volume_Å3_per_atom": 24.73, "magnetic_order": "ferromagnetic", "kind_of_order_is_decided_in_this_method": true, "net_moment_μB_per_formula_unit": 3.0, "dimensions_of_bonding": 3, "is_polar": false, "nearest_neighbours_Å": {"Cr–Se": 2.53, "Sc–Se": 2.65, "La–Se": 2.98}, "neighbours": {"La": "8 Se at 2.98 to 3.44 Å [1 more Se at 3.98 Å]", "Sc": "6 Se (2 at 2.65, 2 at 2.70 and 2 at 2.72 Å) [ScSe₆ octahedron]", "Cr": "6 Se (2 at 2.53, 2 at 2.57 and 2 at 2.60 Å) [CrSe₆ octahedron]", "Se1": "1 Cr at 2.53 Å, 1 Sc at 2.65 Å (Cr–Se–Sc 145°) and 2 La at 2.98 and 3.01 Å", "Se2": "1 Cr at 2.57 Å, 1 Sc at 2.72 Å and 3 La (1 at 3.04, 1 at 3.14 and 1 at 3.44 Å)", "Se3": "1 Cr at 2.60 Å, 1 Sc at 2.70 Å (Cr–Se–Sc 142°) and 3 La (1 at 3.06, 1 at 3.14 and 1 at 3.36 Å)"}, "shortest_distances_of_other_pairs_Å": {"La–Cr": 3.85, "La–Sc": 3.88}, "lowest_mixture_of_other_formulas": [{"formula": "LaCrSe3", "space_group": "Pnma", "share_of_atoms": 0.5, "formation_energy_eV_per_atom": -1.604, "structure_is_from": "the Materials Project"}, {"formula": "LaScSe3", "space_group": "Pnma", "share_of_atoms": 0.5, "formation_energy_eV_per_atom": -2.178, "structure_is_from": "our own calculations"}], "energy_above_that_mixture_meV_per_atom": 21}, "structure": {"cell": {"a": 6.739, "b": 7.424, "c": 11.892, "beta": 123.77}, "sites": [["La", "4e", 0.2909, 0.101, 0.752], ["Sc", "2a", 0, 0, 0], ["Cr", "2d", 0.5, 0, 0.5], ["Se", "4e", 0.1439, 0.0222, 0.2574], ["Se", "4e", 0.2372, 0.6822, 0.0527], ["Se", "4e", 0.3813, 0.1946, 0.0535]], "relaxed_in": "r²SCAN", "before_relaxation": {"source": "a calculated one from the Alexandria database", "space_group": "P2_1/c", "cell": {"a": 6.723, "b": 7.449, "c": 11.855, "beta": 123.48}, "sites": [["La", "4e", 0.2949, 0.1047, 0.7526], ["Sc", "2a", 0, 0, 0], ["Cr", "2d", 0.5, 0, 0.5], ["Se", "4e", 0.1432, 0.0209, 0.2582], ["Se", "4e", 0.235, 0.6808, 0.0526], ["Se", "4e", 0.3838, 0.1937, 0.0533]]}}, "notes_on_the_results": {"notes": ["Through its 8 Se, La shares faces with 1 Sc and 1 Cr, edges with 4 La, 2 Sc and 2 Cr, and corners with 6 La, 1 Sc and 1 Cr. Through its 6 Se, Sc shares faces with 2 La, edges with 4 La, and corners with 2 La and 6 Cr. Through its 6 Se, Cr shares faces with 2 La, edges with 4 La, and corners with 2 La and 6 Sc.", "The formation energy is relative to double hcp La, hcp Sc (ferromagnetic in r²SCAN, unlike the real metal; the moments lower that metal by about 40 meV per Sc atom), antiferromagnetic bcc Cr and trigonal Se.", "The band gap is direct, at Γ. Both edges of the gap belong to the majority spin.", "Without a U, the gap in r²SCAN of a compound with moments on an open d shell can be several times too narrow."]}, "run_times": {"relaxation_and_ground_state": ["The learned potential PET-OMat, first guess at the structure, which DFT may not use (20 atoms): 9 s on 4 vCPUs (AMD EPYC).", "r²SCAN single point, 2 runs (20 atoms): 23 s (36 k-points, light settings) and 37 s (24 k-points, spin-polarised) on 4 vCPUs (AMD EPYC).", "r²SCAN single point, 18 runs (spin-polarised): from 9 s (20 atoms, 36 k-points, light settings) to 1.7 min (80 atoms, 12 k-points, light settings) on 16 vCPUs (AMD EPYC), summing to 11 min.", "r²SCAN relaxation (20 atoms, 40 k-points, spin-polarised, 5 steps): 35 s on 16 vCPUs (AMD EPYC).", "r²SCAN single point with band energies, 2 runs (20 atoms, 96 k-points, spin-polarised): 26 s (bands at 5 k-points) and 73 s (bands at 98 k-points) on 16 vCPUs (AMD EPYC).", "Together these used 3.5 vCPU-hours."]}}